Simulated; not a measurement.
{"formula": "Ba3NdRu2O9", "space_group": "P6_3/m", "property": "a calculation that gave no result", "of": {"calculation": "the phonons' Boltzmann equation", "settings": {"functional": "r2SCAN", "temperature": 300, "grain": 100}}, "method": {"name": "the phonons' Boltzmann equation, for the crystal as relaxed in r²SCAN", "program": "our DFT code"}, "notes": ["The remaining notes are on the crystal's structure and ground state.", "Nd is calculated as trivalent, with its 4f electrons held in the core, so their moment and levels are left out. Its PAW file is pslibrary's, regenerated with an added f projector that was set by agreement with VASP.", "r²SCAN can choose the wrong magnetic order, or give one to a crystal that really has none."], "caution": "The crystal's structure or ground state is in some doubt; see the notes after the results.", "structure": {"cell": {"a": 5.962, "c": 14.855}, "sites": [["Ba", "2a", 0, 0, 0.25], ["Ba", "4f", "1/3", "2/3", 0.1068], ["Nd", "2b", 0, 0, 0], ["Ru", "4f", "1/3", "2/3", 0.664], ["O", "6h", 0.4928, 0.0224, 0.25], ["O", "12i", 0.1574, 0.3558, 0.5936]], "relaxed_in": "r²SCAN", "starting_structure": "a measured one from the Crystallography Open Database"}, "ground_state": {"method": "r²SCAN", "program": "our DFT code", "energy_above_hull_meV_per_atom": 0, "magnetic_order_without_4f_moments": "antiferromagnetic"}, "notes_on_the_results": {"notes": ["The conductivity isn't settled, since in 2 of the 12 pairs of displaced supercells the electrons settled with other magnetic moments than the crystal's at rest.", "The remaining notes are on the crystal's structure and ground state.", "The crystal's relaxation began in space group C2/c with 30 atoms in the primitive cell, and ended within 0.03 Å of the higher symmetry of space group P6_3/m.", "Without a U, the gap in r²SCAN of a compound with moments on an open d shell can be several times too narrow.", "The ground state leaves out spin–orbit coupling, which is strong on Ru, and can change or remove the moments, and with them the order and any gap."]}, "run_times": {"this_calculation": ["Drawing of randomly displaced supercells: 4 s on 4 vCPUs (AMD EPYC).", "Our DFT code, r²SCAN single point, 28 runs (spin-polarised): from 2.0 min (300 atoms, 1 k-point) to 16 min (300 atoms, 2×2×2 k-mesh) on 16 vCPUs (Intel Xeon), summing to 2.2 h.", "Together these used 35 vCPU-hours."]}}